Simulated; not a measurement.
{"material": "amorphous Ge₁₄Ag₁₂Te₅₅Se₁₉", "family": "selector and phase-change alloys", "design": {"base": "Te", "second": "Ge", "second_percent": 14, "third": "Ag", "third_percent": 12, "fourth": "Se", "fourth_percent": 19}, "nominal_atomic_percent": {"Ag": 12.0, "Ge": 14.0, "Se": 19.0, "Te": 55.0}, "method": "One cell of this glass, which learned potentials quenched from the melt and DFT then relaxed. One cell's values scatter about the glass's. The melts were cooled under a load, which was chosen to bring six trial glasses near their measured densities. So fast a quench leaves more disorder than a real glass has, and the composition may really crystallise or unmix. VASP then calculated the cells in r²SCAN+rVV10 at one k-point, without spin. A cell counts as relaxed if no force is over 0.15 eV/Å. A learned potential proposes how the ions follow a strain or a field, and directions in which it slides are pinned. That can leave one cell's modulus a fifth too high. The moduli are Voigt's averages, an upper bound. Neighbours are counted within 0.4 Å of the sum of their covalent radii but not across four-membered rings, and their means are over the atoms. The mean bond length averages each kind of bond's median. The formation energy is from the elements' crystals and molecules, whose runs had their own cutoff and k-meshes, with no correction. The electrons' responses are plain r²SCAN's. The spectrum is of independent electrons on a finer mesh, with the empty bands raised by HSE06's shift. Tauc's line is fitted where α is 100,000 to 400,000 per cm. The index is at 1550 nm, from that spectrum alone. The index leaves out the defects' absorption, below the Tauc gap or under 0.25 eV in r²SCAN. A nearly gapless cell's index can be a fifth from the others'.", "check_against_measurements": {"summary": "Against measurements on chalcogenide films and glasses, this method's mean error, and its root-mean-square error in a change, were: density 3% low and 4% (32 cases, and 1 with no value); Young's modulus 14% low and 20% (32 cases); index 7% high and 11% (18 cases); dielectric constant κ 4% high and 24% (8 cases, and 2 with no value); Tauc gap 22% low and 29% (27 cases). Over amorphous materials of all sorts, they were 1% high and 2% for 50 bond lengths, and 1% high and 13% for 53 coordination numbers. Between like materials the Tauc gap did no better than predicting no change. There were too few cases to judge dielectric constant κ. No formation energy or thermal conductivity was compared.", "properties": {"density": {"bar": "met", "least_change_taken_as_resolved": "10%"}, "Young's modulus": {"bar": "missed, with an error in a change of 20%, against a bar of 13% and 44% for predicting no change", "least_change_taken_as_resolved": "22%"}, "refractive index": {"bar": "missed, with an error in a change of 11%, against a bar of 3.5% and 22% for predicting no change", "least_change_taken_as_resolved": "13%"}, "mean bond length": {"bar": "missed, with an error in a change of 2.7% among films, against a bar of 2% and 22% for predicting no change", "least_change_taken_as_resolved": "4%"}, "mean coordination number": {"bar": "missed, with an error in a change of 13% (15% among films), against a bar of 10% and 69% for predicting no change", "least_change_taken_as_resolved": "17%"}}, "failed": {"Tauc gap, between like materials": "an error in a change of 29%, against a bar of 9% and 24% for predicting no change"}}, "atoms_in_the_cell": {"Ag": 12, "Ge": 14, "Se": 19, "Te": 55}, "density_g_per_cm3": 5.801, "youngs_modulus_gpa": 23.237, "mean_coordination": 3.0, "mean_bond_length_angstrom": 2.716, "formation_energy_ev_per_atom": 0.029, "refractive_index": 4.016, "bulk_modulus_gpa": 21.634, "shear_modulus_gpa": 8.795, "hse06_gap_between_levels_at_gamma_ev": 0.292, "failures": ["It gave no response to a field. Its gap in r²SCAN is under 0.25 eV, which is too narrow for a finite field."], "structure_from_the_learned_potential": {"cubic_cell_side_angstrom": 14.432, "positions_angstrom": {"Ag": [[1.872, 14.209, 12.938], [12.249, 12.049, 10.502], [5.069, 13.047, 4.891], [7.679, 9.253, 3.866], [10.194, 9.208, 2.313], [4.913, 14.149, 13.409], [4.646, 5.497, 14.145], [0.687, 1.956, 11.33], [4.778, 11.601, 0.572], [13.518, 5.184, 8.44], [14.311, 0.777, 0.568], [6.098, 5.641, 4.143]], "Ge": [[3.336, 13.346, 9.748], [13.565, 11.333, 13.58], [13.1, 9.407, 7.91], [5.946, 1.952, 9.175], [9.229, 11.503, 7.723], [11.92, 7.003, 10.691], [3.77, 9.09, 4.363], [7.984, 5.934, 0.669], [1.372, 10.858, 10.463], [7.552, 0.314, 1.563], [7.992, 0.839, 12.065], [4.826, 8.936, 11.597], [11.214, 5.518, 2.461], [11.092, 1.371, 11.878]], "Se": [[7.937, 12.38, 1.185], [11.28, 4.768, 10.064], [9.179, 12.33, 4.161], [9.155, 2.733, 11.301], [0.697, 13.447, 5.055], [13.774, 13.159, 2.239], [6.238, 0.051, 10.719], [13.79, 10.058, 11.537], [10.111, 4.807, 0.489], [13.336, 4.341, 2.516], [9.464, 1.42, 2.362], [7.6, 5.181, 8.788], [4.069, 7.145, 2.994], [7.259, 5.654, 12.76], [6.869, 1.559, 14.069], [10.135, 10.454, 10.33], [1.021, 12.875, 9.142], [7.655, 11.516, 5.761], [6.894, 7.519, 5.754]], "Te": [[1.837, 5.859, 3.182], [2.82, 2.502, 4.65], [2.857, 14.416, 6.006], [11.69, 10.919, 6.17], [2.051, 9.033, 8.756], [10.696, 8.435, 8.856], [3.537, 6.519, 11.727], [2.204, 2.364, 0.9], [11.879, 2.927, 5.763], [1.561, 6.882, 6.364], [3.256, 1.538, 9.446], [7.19, 7.753, 8.998], [9.783, 0.388, 4.856], [9.848, 13.528, 12.319], [12.184, 2.426, 14.058], [4.833, 11.894, 8.128], [4.566, 8.889, 14.298], [9.566, 14.167, 7.971], [1.213, 9.465, 4.422], [6.224, 4.369, 1.719], [6.36, 0.259, 7.037], [14.26, 2.756, 7.127], [13.328, 6.973, 14.118], [11.125, 10.805, 0.01], [7.203, 2.403, 5.398], [10.333, 8.454, 5.051], [12.589, 7.767, 2.274], [0.043, 6.752, 10.686], [4.82, 3.847, 6.018], [3.438, 13.878, 1.48], [5.297, 10.839, 3.282], [7.12, 11.043, 9.546], [13.142, 7.138, 6.33], [11.279, 13.105, 1.602], [9.976, 5.115, 7.837], [5.416, 0.788, 3.02], [1.272, 11.244, 6.647], [7.457, 8.065, 11.86], [7.019, 11.95, 13.239], [3.127, 2.202, 12.573], [1.808, 8.583, 14.031], [12.347, 13.707, 8.322], [7.843, 8.504, 1.05], [2.026, 4.66, 8.185], [4.459, 5.232, 9.49], [10.955, 7.892, 12.931], [13.629, 13.693, 12.605], [3.241, 11.947, 12.026], [1.85, 5.191, 0.416], [0.759, 10.834, 1.106], [12.79, 1.691, 9.803], [9.456, 5.661, 4.33], [13.025, 1.963, 3.384], [4.707, 8.444, 6.734], [13.622, 4.164, 12.299]]}}, "structure_relaxed_by_dft": {"cubic_cell_side_angstrom": 14.581, "positions_angstrom": {"Ag": [[1.806, 14.328, 12.823], [12.459, 11.906, 10.414], [5.324, 12.989, 5.078], [7.841, 9.329, 4.01], [10.459, 9.203, 2.31], [4.607, 0.057, 13.571], [4.512, 5.741, 0.136], [0.454, 1.959, 11.375], [4.772, 11.396, 0.815], [13.556, 5.135, 8.803], [14.51, 0.784, 0.371], [6.2, 5.841, 4.14]], "Ge": [[3.631, 13.473, 9.823], [13.731, 11.482, 13.73], [13.237, 9.537, 8.03], [6.063, 2.05, 9.166], [9.437, 11.435, 7.463], [12.161, 7.114, 10.784], [3.56, 9.057, 4.422], [8.147, 6.169, 0.56], [1.454, 11.098, 10.599], [7.516, 0.291, 1.414], [7.985, 0.727, 12.104], [4.603, 8.916, 11.866], [11.426, 5.642, 2.426], [11.118, 1.209, 11.886]], "Se": [[7.886, 12.509, 1.024], [11.277, 4.873, 10.343], [9.653, 12.512, 3.833], [9.178, 2.595, 11.3], [0.885, 13.763, 5.332], [13.962, 13.44, 2.201], [6.168, 0.099, 10.727], [14.065, 10.173, 11.727], [10.3, 5.105, 0.397], [13.391, 4.211, 2.379], [9.395, 1.46, 2.194], [7.633, 5.44, 8.976], [3.888, 7.03, 3.172], [7.588, 5.916, 12.763], [6.817, 1.534, 14.07], [10.267, 10.427, 10.72], [1.217, 13.139, 9.293], [7.966, 11.675, 5.455], [6.84, 7.675, 5.887]], "Te": [[1.647, 5.714, 3.391], [2.951, 2.612, 4.805], [3.191, 0.031, 6.052], [12.116, 10.918, 5.984], [1.942, 9.208, 8.902], [10.773, 8.609, 9.007], [3.573, 6.395, 12.108], [2.233, 2.302, 0.739], [12.178, 3.51, 5.971], [1.577, 6.833, 6.562], [3.361, 1.606, 9.402], [7.261, 8.099, 9.133], [9.844, 0.375, 4.675], [9.804, 13.525, 12.334], [12.097, 2.203, 14.163], [4.936, 11.784, 8.102], [4.569, 8.773, 0.015], [9.847, 14.145, 7.75], [1.051, 9.65, 4.623], [6.424, 4.603, 1.707], [6.637, 0.441, 6.996], [14.435, 2.864, 7.424], [13.511, 6.949, 14.232], [11.283, 10.994, 0.058], [7.266, 2.546, 5.28], [10.507, 8.491, 5.117], [12.885, 7.857, 2.263], [0.112, 6.619, 11.015], [4.976, 3.972, 6.131], [3.533, 13.79, 1.504], [5.25, 10.742, 3.44], [7.31, 11.284, 9.498], [13.323, 7.087, 6.76], [11.51, 13.424, 1.521], [10.018, 5.319, 8.118], [5.451, 0.571, 2.991], [1.375, 11.543, 6.789], [7.354, 8.369, 12.019], [6.64, 12.112, 13.363], [3.004, 2.232, 12.36], [1.745, 8.645, 14.451], [12.563, 13.56, 8.267], [7.992, 8.712, 1.2], [2.303, 4.684, 8.395], [4.629, 5.381, 9.765], [11.299, 8.23, 13.021], [13.697, 13.79, 12.635], [3.342, 12.088, 12.191], [1.757, 5.09, 0.628], [0.76, 11.057, 1.145], [12.84, 1.487, 9.777], [9.729, 5.665, 4.36], [12.489, 2.138, 3.614], [4.587, 8.529, 6.814], [13.517, 4.031, 12.547]]}}, "run_times": ["melt and quench on the learned potential PET-MAD-S 1.6 (with VASP's single points, to correct its pressure), 6 runs (100 atoms): 5,778 to 9,433 s each on 4 vCPUs (AMD EPYC).", "r²SCAN+rVV10 relaxation in VASP, 6 runs (100 atoms): 686 to 1,480 s each on 16 vCPUs (AMD EPYC, Intel Xeon).", "a step, with no result, 4 runs: 103 to 127 s each on 16 vCPUs (AMD EPYC).", "r²SCAN+rVV10 elastic constants in VASP, 6 runs (100 atoms): 1,266 to 2,014 s each on 16 vCPUs (AMD EPYC).", "HSE06 levels in VASP, 4 runs (100 atoms): 300 to 313 s each on 16 vCPUs (AMD EPYC).", "r²SCAN optical spectrum in VASP, 4 runs (100 atoms): 755 to 1,022 s each on 16 vCPUs (AMD EPYC)."]}